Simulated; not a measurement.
{"formula": "NpHBr6", "space_group": "C2/m", "property": "refractive index and optical absorption", "method": {"name": "r²SCAN+rVV10 by independent particles, moved to HSE06's gap, without excitons, local fields, phonons or spin–orbit coupling", "program": "dft", "known_error": "We have no test on magnets, and in our tests on 54 other crystals with direct gaps over 1.2 eV, it missed the refractive index measured below the gap by 3% on average."}, "notes": ["Spin–orbit coupling, which is left out, splits a partly filled f shell, and may change the gap and this spectrum markedly.", "The onsets share the error of HSE06's gap. We have no test on such magnets, and in our tests on four magnetic dioxides of actinides HSE06 missed the measured gap by 0.3 eV on average.", "The remaining notes are on the crystal's structure and ground state.", "A partly filled 5f shell has several states in r²SCAN, and a calculation can end in one that is up to 0.1 eV per atom above the lowest, with another gap and another ranking of the magnetic orders.", "The ground state's moments on neptunium are the spins alone, without the orbital moments that spin–orbit coupling brings. The real moments on neptunium, and their order, may be quite different, or they may vanish.", "r²SCAN puts the filled 5f levels of neptunium too high and the empty ones too low, so the real gap may be much wider than r²SCAN's, as it was by 1.5 to 2 eV in our tests of three dioxides.", "r²SCAN+rVV10 can choose the wrong magnetic order, or give one to a crystal that really has none."], "values": {"refractive_index_at_long_wavelengths": 2.15, "electronic_permittivity": 4.66, "refractive_index_at_589_nm": 2.42, "refractive_index_at_589_nm_by_polarisation": {"along b": 2.05, "at 32° from a": 2.12, "at 57° from c": 3.09}, "birefringence_at_long_wavelengths": 0.397, "birefringence_at_589_nm": 1.033, "abbe_number": null, "onset_of_direct_absorption_at_1_per_μm_eV": 1.79, "onset_above_band_gap_eV": 0.08, "onset_of_direct_absorption_at_10_per_μm_eV": 2.54, "direct_absorption_at_589_nm_per_μm": 4.3, "efficiency_of_an_ideal_solar_cell_0.5_μm_thick_by_direct_absorption_percent": 26.2}, "structure": {"cell": {"a": 6.884, "b": 11.505, "c": 6.888, "beta": 115.1}, "sites": [["Np", "2a", 0, 0, 0], ["H", "2c", 0, 0, 0.5], ["Br", "4i", 0.2238, 0, 0.7375], ["Br", "8j", 0.2551, 0.1615, 0.2468]], "relaxed_in": "r²SCAN+rVV10", "starting_structure": "a calculated one from the Alexandria database"}, "ground_state": {"method": "r²SCAN+rVV10", "program": "dft", "energy_above_hull_meV_per_atom": 39, "magnetic_order": "antiferromagnetic"}, "notes_on_the_results": {"notes": ["Every transition is moved up by 0.64 eV, which makes the least direct gap 1.72 eV, as in HSE06. That is also its band gap, to within 0.02 eV.", "The transition across r²SCAN+rVV10's least direct gap is weak: its Kane energy 2|p|²/m is 0.03 eV, as a mean over polarisations. No transition at that point up to 3.0 eV higher has a mean Kane energy of 1 eV.", "Some polarisation reaches 1 per μm at 1.74 eV, and at 1.95 eV all of them do, a spread of 0.21 eV. The first polarisation lies at 4° from b and the last at 8° from a, 85° apart.", "Up to 9 eV, the mean ε₂, smoothed by 0.1 eV, has 5 peaks, of which the lowest in energy and the most prominent are 2.8 at 2.9 eV, 2.8 at 3.5 eV, 3.1 at 4.5 eV and 3.6 at 6.6 eV.", "Light of 589 nm lies above the direct gap, so the index there is the real part of a complex one, which we haven't tested and which can change fast with the wavelength. The mean index doesn't rise from 656 nm to 486, where it is 2.51 and 2.43, so it has no Abbe number.", "The mean indices, the absorption, its onsets and the efficiency are from n and k averaged over the three principal polarisations, whose permittivities are the eigenvalues of the complex tensor. The electronic permittivity is the mean of those eigenvalues in the static limit, and so needn't be the mean index squared. At 589 nm the three polarisations have indices of 2.06, 2.12 and 3.08, and coefficients 4πk/λ of 4.3, 1.0 and 7.4 per μm. The onsets that are given for single polarisations are for linear ones, which needn't be these. Where the polarisations differ much, a real film or powder can be far from their mean, depending on its grains' size and orientation.", "Sunlight (AM1.5G) offers 22.1 mA/cm² above the band gap of 1.71 eV, of which a film 500 nm thick on a mirror, with no reflection at its front, absorbs 20.1. With only the radiative loss of a perfect absorber with that gap, a film's efficiency would be 26.2%.", "In a magnet one shift for all transitions is crude, and those within an ion's own shell, which colour many such crystals, are missing. Local fields would lower the index and the absorption most for light polarised perpendicular to its chains. With Np, spin–orbit coupling could lower the edge by anything from almost nothing to about 1.2 eV, and no value from this spectrum is corrected for that. If p, d or f levels of Np form a band edge, spin–orbit coupling mixes them, which can brighten a weak or forbidden transition, though not one that parity forbids, and can shrink the spread between polarisations. r²SCAN+rVV10 misplaces the f levels of Np, so the transitions from or to them are unreliable."]}, "run_times": {"this_property": ["HSE06 single point with band energies, 2 runs (16 atoms, 18 k-points, bands at 7 k-points, spin-polarised): 6.4 to 6.7 min each on 16 vCPUs (AMD EPYC).", "PBEsol+U single point, 2 runs (16 atoms, 8 k-points, spin-polarised): 15 to 29 s each on 4 vCPUs (Intel Xeon).", "PBEsol+U search for the lowest filling of the orbitals (16 atoms, 8 k-points, spin-polarised, light settings): 98 s on 4 vCPUs (Intel Xeon).", "r²SCAN+rVV10 single point with independent-particle optics, 2 runs (16 atoms, 96 k-points, spin-polarised): 55 s (1 k-point for the optics, 50 empty bands) and 14 min (110 empty bands, k·p interpolation between the k-points) on 16 vCPUs.", "Together these used 7.7 vCPU-hours."]}}